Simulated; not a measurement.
{"formula": "Ta2Ir2GaSb", "space_group": "I-42d", "property": "refractive index and optical absorption", "method": {"name": "r²SCAN by independent particles, moved to HSE06's gap, without excitons, local fields, phonons or spin–orbit coupling", "program": "dft", "known_error": "In our tests on 54 crystals with direct gaps over 1.2 eV, it missed the refractive index measured below the gap by 3% on average, while Abbe numbers were about a quarter too high, and absorption near the edge was often only half the measured."}, "notes": ["If p, d or f levels of Ir and Sb form a band edge, spin–orbit coupling mixes them, which can brighten a weak or forbidden transition, though not one that parity forbids, and can shrink the spread between polarisations.", "The onsets share the error of HSE06's gap. In our tests on nine compounds of Pd, Pt or Ir without moments, none an oxide, fluoride or chloride, HSE06 missed the measured gap by 0.3 eV on average, either way.", "The remaining notes are on the crystal's structure and ground state.", "In an intermetallic compound, boride, carbide or silicide of a transition metal, the gap in r²SCAN can be too wide as well as too narrow."], "caution": "Some of these results are doubtful; see the notes after them.", "structure": {"cell": {"a": 6.103, "c": 12.18}, "sites": [["Ta", "8c", 0, 0, 0.2446], ["Ir", "8d", 0.247, 0.25, 0.125], ["Ga", "4a", 0, 0, 0], ["Sb", "4b", 0, 0, 0.5]], "relaxed_in": "r²SCAN", "starting_structure": "a calculated one from the Open Quantum Materials Database"}, "values": {"refractive_index_at_long_wavelengths": 3.94, "electronic_permittivity": 15.6, "refractive_index_at_589_nm": 4.77, "refractive_index_at_589_nm_by_polarisation": {"across c": 4.74, "along c": 4.82}, "birefringence_at_long_wavelengths": 0.005, "birefringence_at_589_nm": 0.078, "abbe_number": null, "onset_of_direct_absorption_at_1_per_μm_eV": 1.85, "onset_above_band_gap_eV": 0.47, "onset_of_direct_absorption_at_10_per_μm_eV": 2.44, "direct_absorption_at_589_nm_per_μm": 2.0, "efficiency_of_an_ideal_solar_cell_0.5_μm_thick_by_direct_absorption_percent": 18.2}, "ground_state": {"method": "r²SCAN", "program": "dft", "energy_above_hull_meV_per_atom": 0, "magnetic_order": "none"}, "notes_on_the_results": {"notes": ["Every transition is moved up by 0.43 eV, which makes the least direct gap 1.37 eV, as in HSE06. That is also its band gap.", "The transition across r²SCAN's least direct gap, at Γ, is weak: its Kane energy 2|p|²/m is 0.10 eV, as a mean over polarisations (0.15 across c and 0.00 along c). That is summed over the 2 transitions within about 0.03 eV of the lowest. The first transition at that point whose mean Kane energy is 1 eV or more lies 1.07 eV higher.", "Direct absorption that is under 1 per μm, but can still matter in a thick piece, begins at the least direct gap of 1.37 eV.", "Some polarisation reaches 1 per μm at 1.82 eV, and at 2.04 eV all of them do, a spread of 0.22 eV. By axis, it is first reached at 1.82 eV across c and 2.04 eV along c.", "Up to 8 eV, the mean ε₂, smoothed, has peaks of 29 at 3.5 eV and 18 at 5.8 eV.", "Light of 589 nm lies above the direct gap, so the index there is the real part of a complex one, which we haven't tested and which can change fast with the wavelength. The mean index rises by 1.1114 from 656 to 486 nm, for an Abbe number of 3.4, which doesn't count, since the crystal absorbs at or near those wavelengths.", "Sunlight (AM1.5G) offers 33.9 mA/cm² above the band gap of 1.37 eV, of which a film 500 nm thick on a mirror, with no reflection at its front, absorbs 18.7. With only the radiative loss of a perfect absorber with that gap, a film's efficiency would be 18.2%."]}, "run_times": {"this_property": ["HSE06 single point with band energies (12 atoms, 75 k-points, bands at 5 k-points): 57 s on 16 vCPUs (AMD EPYC).", "r²SCAN single point with independent-particle optics, 2 runs (12 atoms, 147 k-points): 32 s (1 k-point for the optics, 57 empty bands) and 9.7 min (85 empty bands) on 4 vCPUs (AMD EPYC).", "Together these used 56 vCPU-minutes."]}}